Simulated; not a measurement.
{"formula": "NaBS2O8", "space_group": "P2/c", "property": "lattice thermal conductivity", "of": {"temperature_K": 600}, "method": {"name": "the phonons' Boltzmann equation with three-phonon, four-phonon and isotope scattering, and wave-like tunnelling between branches, on forces from r²SCAN", "program": "The DFT code, phono3py 4.13 and FourPhonon 1.3, with our own scripts for the force constants", "known_error": "In our tests near 300 K, some in PBEsol, crystals that were too anharmonic for this method or had imaginary modes came out at 0.3 to 4 times the measured value."}, "notes": ["The crystal is taken as perfectly ordered, and any mixing of its elements on one kind of site, as in a solid solution, would usually lower the conductivity, and greatly if their masses differ widely.", "An element's sites are numbered in the order in which the structure lists them.", "Wavevectors q are in the reciprocal axes of the conventional cell.", "The remaining notes are on the crystal's structure and ground state.", "The gap in r²SCAN is typically 20 to 30% too narrow, by our tests."], "caution": "Some of these results are doubtful; see the notes after them.", "structure": {"cell": {"a": 5.513, "b": 7.535, "c": 7.77, "beta": 108.78}, "sites": [["Na", "2e", 0, 0.066, 0.25], ["B", "2f", 0.5, 0.5457, 0.25], ["S", "4g", 0.3685, 0.2746, 0.0051], ["O", "4g", 0.1628, 0.1535, 0.9927], ["O", "4g", 0.3224, 0.4422, 0.1038], ["O", "4g", 0.3257, 0.3406, 0.8111], ["O", "4g", 0.3747, 0.2121, 0.4131]], "relaxed_in": "r²SCAN", "starting_structure": "a calculated one from the Materials Project"}, "values": {"conductivity_W_per_m_K": null}, "ground_state": {"method": "r²SCAN", "program": "dft", "energy_above_hull_meV_per_atom": 0, "magnetic_order": "none"}, "notes_on_the_results": {"notes": ["The conductivity isn't settled, since the calculation gives its phonons a mean width of 13.8% of their frequencies, which is too wide for the method, whose limit is 8%. That width may be the method's error, since the crystal has stiff bonds, with phonons up to 1421 cm⁻¹, and where such bonds swing, as in a molecular ion, this method can overstate four-phonon scattering. Without four-phonon scattering, whose calculated rates are unsure once they are so high, the mean width would be 5.4%. The fitted force constants give no imaginary phonon.", "The solution itself came to 1.21 W/(m K), as a mean over directions. That and the figures below may be far off, and count as no values. In our tests, crystals that were too anharmonic mostly came out at 0.4 to 0.9 times their measured conductivities, but CuI at 4 times. The force constants were fitted to the forces in 70 randomly displaced supercells, with Born charges found by perturbation theory with r²SCAN.", "By direction, the solution came to 0.85 W/(m K) along a, 0.85 along b and 2.03 along c, and its principal values are 0.74, 0.85 and 2.03. The lowest lies 2° from the normal to b and c.", "The heat capacity is 2.69 MJ/(m³ K). In displacements as large as classical thermal motion's, the cubic forces are 18% of the harmonic ones. The strongest bonds set that figure, which says little of a loosely held atom. Over all the modes, most of which carry little heat, the phonons' widths are on average 13.8% of their frequencies, and would be 5.4% without four-phonon scattering. Four-phonon collisions make 33% of the scattering of those that carry the heat.", "Half of the heat is carried by phonons below 283 cm⁻¹, and nine tenths below 942, in a spectrum that reaches 1421 and whose widest gap runs from 724 to 851. Half is carried by free paths of over 1.00 nm, in modes that hold 4.7% of the heat capacity. Half is carried by phonons that are faster than 2.4 km/s, and half by those that live longer than 0.41 ps. These medians follow whichever modes still carry the heat, so more scattering can raise them. Those figures are of the mean over directions. In the worst one, half of the heat is carried by modes that hold 0.23% of the heat capacity, and the carriers' velocities have a median component that way of 2.0 km/s, and their lifetimes a median of 1.3 ps. In the best, those are 5.1%, 2.3 km/s and 0.35 ps.", "By frequency, in steps of 200 cm⁻¹ from zero, the shares of the heat are 42, 13, 17, 13, 9 and 4%, with 2% above 1200. By branch, counted from the lowest at each wavevector, the first 6 carry 12, 11, 8, 4, 2 and 1%, and the other 66 together 62%.", "These are the 8 modes with the largest shares of the heat on this mesh of 225 wavevectors, each with its number of equivalent wavevectors, its frequency, speed and lifetime, and their joint share: branch 3 at q = (0, 1/5, 0), ×2, 39 cm⁻¹, 4.1 km/s, 3.6 ps, 3.0%; branch 2 at q = (1/9, 0, 0), ×2, 19 cm⁻¹, 2.8 km/s, 10 ps, 2.7%; branch 3 at q = (0, 0, 1/5), ×2, 57 cm⁻¹, 5.3 km/s, 1.1 ps, 1.4%; branch 1 at q = (0, 1/5, 0), ×2, 22 cm⁻¹, 2.3 km/s, 5.2 ps, 1.4%; branch 1 at q = (0, 1/5, 1/5), ×4, 32 cm⁻¹, 2.7 km/s, 2.1 ps, 1.2%; branch 2 at q = (1/9, 1/5, −1/5), ×4, 42 cm⁻¹, 3.1 km/s, 1.6 ps, 1.1%; branch 3 at q = (1/9, 0, 0), ×2, 26 cm⁻¹, 3.6 km/s, 2.3 ps, 1.0%; branch 1 at q = (1/9, 1/5, 0), ×4, 22 cm⁻¹, 2.1 km/s, 2.9 ps, 1.0%. The modes nearest Γ also stand for the longer waves that the mesh misses, so their shares, and those of the lowest frequencies, depend on the mesh. The four-phonon rates are sampled at random, so the lifetime and share of a mode that is scattered mostly that way can be far off.", "It would be 36% higher without four-phonon scattering, 1% higher with one isotope of each element, and the same by relaxation times, which treat every collision as resisting the flow. Tunnelling between modes gives 58% of it, or 0.70 W/(m K), which is left out of the shares of the heat above. Our own correction for the longest sound waves, which phono3py's mesh samples poorly, gives 3% of the conductivity. In grains of 100 nm, whose walls scatter every phonon, it is 1.19 W/(m K), or 98% as much. That includes 0.70 W/(m K) of tunnelling, which was calculated again with the walls' scattering added to the modes' widths. Of the heat in those grains, tunnelling aside, half is carried below 294 cm⁻¹ and nine tenths below 943, and the lowest three branches carry 30%. With tunnelling, the conductivity within such a grain is 0.83 W/(m K) along a, 0.83 along b and 2.01 along c. Tunnelling isn't calculated again for the mean values without four-phonon scattering and with one isotope of each element, but is held at 0.70 W/(m K).", "By the fitted force constants, the lowest optical mode at Γ is 49 cm⁻¹, with 87% of its kinetic energy on O (46% on O3 and 23% on O2) and 10% on S; and the lowest mode of the waves that double the cell, at q = (0, 1/2, 0), is 43 cm⁻¹, with 64% of its kinetic energy on O (25% on O3 and 20% on O1) and 26% on S. A mode can be low because its atoms are heavy, so these shares needn't show which atom is held most loosely.", "At 600 K its phonons are strongly damped. Heat then also shifts their frequencies, which is left out, and can change the value by a third or more. The widths and the four-phonon share may be too high, and the conductivity too low, since the crystal has stiff bonds, with phonons up to 1421 cm⁻¹, and where such bonds swing, as in a molecular ion, this method can overstate four-phonon scattering.", "A separate calculation of its harmonic spectrum, by frozen waves, found no imaginary mode at its own wavevectors."]}, "run_times": {"this_property": ["Drawing of randomly displaced supercells: 3 s on 4 vCPUs (AMD EPYC).", "r²SCAN single point, 74 runs: from 5 s (72 atoms, 6 k-points) to 20 s (120 atoms, 6 k-points) on 16 vCPUs, summing to 15 min.", "r²SCAN DFPT permittivity and Born charges with their ground state (24 atoms, 36 k-points, further k-points of its own for the field's response): 16 s on 16 vCPUs (AMD EPYC).", "phono3py and FourPhonon, phonon Boltzmann transport with three-phonon scattering and randomly sampled four-phonon processes, after a fit of force constants to given forces (24 atoms, 225 three-phonon q-points): 6.8 min on 16 vCPUs (AMD EPYC).", "Together these used 5.8 vCPU-hours."]}}